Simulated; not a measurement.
{"formula": "TlAgUS3", "space_group": "Cmcm", "property": "effective masses", "method": {"name": "r²SCAN+rVV10 without spin–orbit coupling or phonons, as the bare bands' conductivity masses, averaged over each edge's carriers at 300 K", "program": "Our DFT code and BoltzTraP2 26.3.1"}, "notes": ["A carrier's mass is the harmonic mean over directions.", "The distance to the next band is the least at one k-point, among the states within 0.1 eV of the edge.", "A density-of-states mass is that of one band with both spins which would hold as many carriers.", "The moments are held in their order, which a real crystal may have lost at 300 K. Another order, even of nearly the same energy, can halve or double a heavy mass.", "In reality an actinide's 5f bands are much changed by spin–orbit coupling and by correlation, which are left out, so the figures for any edge that is made of them are only a rough guide.", "Coordinates of k are in the reciprocal axes of the conventional cell.", "The remaining notes are on the crystal's structure and ground state.", "A partly filled 5f shell has several states in r²SCAN, and a calculation can end in one that is up to 0.1 eV per atom above the lowest, with another gap and another ranking of the magnetic orders.", "The ground state's moments on uranium are the spins alone, without the orbital moments that spin–orbit coupling brings. The real moments on uranium, and their order, may be quite different, or they may vanish.", "r²SCAN puts the filled 5f levels of uranium too high and the empty ones too low, so the real gap may be much wider than r²SCAN's.", "With spin–orbit coupling a gap in r²SCAN+rVV10 is usually too narrow, so it needn't be nearer the real one than the gap without.", "r²SCAN+rVV10 can choose the wrong magnetic order, or give one to a crystal that really has none."], "caution": "Some of these results are doubtful; see the notes after them.", "structure": {"cell": {"a": 4.108, "b": 13.486, "c": 10.555}, "sites": [["Tl", "4c", 0, 0.2665, 0.25], ["Ag", "4c", 0, 0.5635, 0.25], ["U", "4a", 0, 0, 0], ["S", "4c", 0, 0.9428, 0.25], ["S", "8f", 0, 0.3697, 0.5324]], "relaxed_in": "r²SCAN+rVV10", "starting_structure": "a calculated one from the Open Quantum Materials Database"}, "values": {"electron_mass_mₑ": 4.6, "electron_masses_by_direction_mₑ": {"along a": 1.9, "along b": 14, "along c": 18}, "electron_density_of_states_mass_mₑ": 5.6, "effective_density_of_conduction_states_at_300_K_per_cm3": 3.4e+20, "conduction_bottom_at": "zone-boundary point k = (0.5, 0.5, 0)", "distance_to_the_next_conduction_band_of_its_spin_eV": 0.0, "distance_to_the_conduction_bottom_of_the_other_spin_eV": 0.64, "hole_mass_mₑ": 3.0, "hole_masses_by_direction_mₑ": {"along a": 1.8, "along c": 2.8, "along b": 14}, "hole_density_of_states_mass_mₑ": 2.0, "effective_density_of_valence_states_at_300_K_per_cm3": 7.2e+19, "valence_top_at": "Γ", "distance_to_the_next_valence_band_of_its_spin_eV": 0.0, "distance_to_the_valence_top_of_the_other_spin_eV": 0.88}, "ground_state": {"method": "r²SCAN+rVV10", "program": "our DFT code", "energy_above_hull_meV_per_atom": 0, "magnetic_order": "ferromagnetic"}, "repeats": [{"of": "a calculation of effective masses", "report": ["Carrier masses in VASP, on the structure that our DFT code relaxed: none. In r²SCAN+rVV10 VASP finds no gap of 0.05 eV or more, and so has no such values."]}], "notes_on_the_results": {"notes": ["Those differ slightly, which adds to the error of any difference between the runs, and can by itself fail a check.", "Spin–orbit coupling, which is left out, takes much of r²SCAN+rVV10's gap, so the real masses may be far from these, and even several times lighter.", "HSE06 puts the conduction bottom at zone-boundary point k = (0.5, 0.5, 0.5), so the electrons' masses may differ from these.", "HSE06 puts the valence top near k = (0.33, 1, 0), so the holes' masses may differ from these.", "The gap of these bands, 0.38 eV, is well under HSE06's, 1.96, so their edges may be other states than the real ones, or have other shapes."], "on_the_method": {"known_error": "We have no test on magnets or on bands as narrow as its electrons' and holes', whose masses depend strongly on the functional, and whose real carriers often hop as small polarons."}}, "run_times": {"this_property": ["Our DFT code, r²SCAN+rVV10 single point with band energies (12 atoms, 192 k-points, bands at 48 k-points, spin-polarised): 24 s on 16 vCPUs (AMD EPYC).", "Our DFT code, r²SCAN+rVV10 single point with band energies, 5 runs (12 atoms, 192 k-points, spin-polarised): from 74 s (bands at 259 k-points) to 3.1 min (bands at 320 k-points) on 16 vCPUs, summing to 12 min.", "BoltzTraP2, band interpolation and Boltzmann transport (12 atoms, 10 bands, 524 irreducible k-points): 5 s on 4 vCPUs (AMD EPYC).", "Together these used 3.3 vCPU-hours."]}}